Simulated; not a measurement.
{"formula": "LaY3Pt8", "space_group": "P3m1", "property": "optical response and colour of a metal", "method": {"name": "r²SCAN", "program": "dft", "known_error": "In our tests on 21 metals, its reflectance near 633 nm missed the measured one by 4 percentage points in the median, but by 19 to 28 in copper, TiN and AuAl₂, and in an earlier test by 38 in VN."}, "notes": ["The spectrum is that of independent particles, without local fields or spin–orbit coupling. The free electrons' damping isn't calculated, but taken as 0.1 eV. The transitions between bands are smeared by 0.1 eV, and their lifetimes, which would smooth peaks and dips, are left out.", "A reflectance is a flat surface's at normal incidence, and the colour is that of its mirror reflection in daylight. They and ε are means over polarisations. The film is free-standing and has that mean ε, and the sunlight is AM1.5G. The sphere is far smaller than the wavelength, and a value for a range is a mean over photon energy.", "r²SCAN misplaces the f levels of La, so the transitions from or to them are unreliable.", "The lowest plasmon is taken as the first energy at which ε₁ rises through zero with an ε₂ under 2, or under 5 if that zero is sharp."], "values": {"unscreened_plasma_energy_of_free_electrons_eV": 2.71, "least_unscreened_plasma_energy_over_polarisations_eV": 2.34, "polarisation_of_plasmon_and_onset": "along c", "lowest_plasmon_eV": null, "interband_onset_eV": null, "reflectance_percent": {"450 nm": 54, "550 nm": 55, "633 nm": 53, "650 nm": 53}, "permittivity_at_633_nm": {"ε1": 3.1, "ε2": 22}, "interband_ε2": {"0.5 eV": 74, "0.75 eV": 59, "1 eV": 37, "1.25 eV": 35, "1.5 eV": 28, "2 eV": 22, "3 eV": 16, "5 eV": 7.2}, "colour_CIELAB": {"L*": 79, "a*": -1, "b*": 1, "C*": 1}, "sunlight_absorbed_by_an_opaque_piece_percent": 42, "daylight_through_a_10_nm_film_percent": 20, "width_of_hyperbolic_range_eV": 0.0, "absorption_of_a_small_sphere_in_water_um2_per_um3": {"400 to 700 nm": 13, "700 to 1350 nm": 4.6}, "mean_interband_ε2_from_800_to_2500_nm": 45}, "structure": {"cell": {"a": 5.453, "c": 8.905}, "sites": [["La", "1a", 0, 0, 0], ["Y", "1a", 0, 0, 0.3745], ["Y", "1b", "1/3", "2/3", 0.4948], ["Y", "1b", "1/3", "2/3", 0.8594], ["Pt", "1c", "2/3", "1/3", 0.4314], ["Pt", "1c", "2/3", "1/3", 0.9322], ["Pt", "3d", 0.4978, 0.5022, 0.1862], ["Pt", "3d", 0.8347, 0.1653, 0.6795]], "relaxed_in": "r²SCAN", "starting_structure": "a calculated one from the Alexandria database"}, "ground_state": {"method": "r²SCAN", "program": "dft", "energy_above_hull_meV_per_atom": 103, "magnetic_order": "none"}, "notes_on_the_results": {"notes": ["The free electrons' plasma energy is 2.71 eV (2.3 across c and 3.3 along c). The plasmon is given for light polarised along c, where the crystal conducts best. That polarisation's ε₁ first rises through zero at 0.51 eV, but with an ε₂ of 82 that is too damped to count as a plasmon. That polarisation has no plasmon up to 24 eV.", "For light polarised along c, the ε₂ of the transitions between bands is already over 1 at 0.3 eV, the lowest energy that is looked at, so no onset is given.", "At 633 nm, by axis, ε is 5.2 + 23i across c and −1.0 + 20i along c.", "The absorption of a small sphere of it in water has no strong, clear peak between 0.5 and 5 eV, but rises to 68 μm² per μm³ by 5 eV. The sphere's plasmon needs ε₁ near −3.5 and a small ε₂.", "From 0.97 eV to 2.54 eV, ε₁ is negative for one polarisation and positive for another, and that is the widest of several such stretches. But to count as hyperbolic it has to be larger in size than ε₂ in both, and no such range is 0.05 eV wide. Within that stretch it comes nearest at 1.52 eV, where ε is 6.4 + 26i across c and −11 + 30i along c."]}, "run_times": {"this_property": ["r²SCAN single point with independent-particle optics (12 atoms, 320 k-points, 230 bands, k·p interpolation between the k-points): 5.0 min on 4 vCPUs (Intel Xeon)."]}}